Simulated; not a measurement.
{"formula": "LiCo2F6", "space_group": "P4_2nm", "property": "band gap", "method": {"name": "HSE06, without phonons or spin–orbit coupling", "program": "dft", "known_error": "In our tests on 44 magnetic insulators of 3d metals, HSE06 missed the measured gap, mostly an edge of absorption, by 0.7 eV on average, and was usually too wide."}, "notes": ["HSE06's band edges were sought on its k-mesh, at points where the ground state's bands lie at or near their edges, and where its own levels pointed to a narrower gap. So a place that symmetry doesn't fix is usually taken from those bands, and is only rough.", "Coordinates of k are in the reciprocal axes of the conventional cell.", "The remaining notes are on the crystal's structure and ground state.", "r²SCAN+U can choose the wrong magnetic order, or give one to a crystal that really has none.", "With a U, an order of the d orbitals can distort a crystal far more than it really does."], "values": {"band_gap_eV": 1.89, "gap_type": "indirect", "valence_top_at": "Γ", "conduction_bottom_at": "near k = (0.4, 0.4, 0.5)", "least_direct_gap_eV": 1.97, "least_direct_gap_at": "M", "sizes_of_the_largest_moments_within_atomic_spheres_μB": {"Co": 3.19, "F": 0.12}}, "structure": {"cell": {"a": 4.599, "c": 9.215}, "sites": [["Li", "2a", 0, 0, 0], ["Co", "2a", 0, 0, 0.331], ["Co", "2a", 0, 0, 0.6636], ["F", "4c", 0.1946, 0.1946, 0.1699], ["F", "4c", 0.1957, 0.1957, 0.4903], ["F", "4c", 0.2109, 0.2109, 0.8303]], "relaxed_in": "r²SCAN+U (U = 2.3 eV on Co)", "starting_structure": "a guess, made by putting other elements into another crystal's structure, and relaxing or resizing it with learned potentials"}, "ground_state": {"method": "r²SCAN+U", "program": "dft", "energy_above_hull_meV_per_atom": 0, "band_gap_eV": 0.9, "magnetic_order": "antiferromagnetic"}, "notes_on_the_results": {"notes": ["The remaining notes are on the crystal's structure and ground state.", "The crystal's relaxation began in space group P4_2/mnm with 18 atoms in the primitive cell, and didn't keep that symmetry."]}, "run_times": {"this_property": ["HSE06 single point with band energies (18 atoms, 75 k-points, bands at 6 k-points, spin-polarised): 1.9 min on 16 vCPUs (Intel Xeon)."]}}